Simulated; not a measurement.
{"formula": "Ba2CuO3", "space_group": "Immm", "property": "lattice thermal conductivity", "of": {"temperature_K": 300}, "method": {"name": "the phonons' Boltzmann equation with three-phonon, four-phonon and isotope scattering but none by spins, and wave-like tunnelling between branches, on forces from r²SCAN", "program": "The DFT code, phono3py 4.13 and FourPhonon 1.3, with our own scripts for the force constants", "known_error": "In our test of r²SCAN near 300 K on 44 crystals that are bonded in three dimensions, it lay typically 13% above single crystals' measured values and 50% above polycrystals', and one in ten was off by a factor of 2. None of those was a metal or a magnet, or held hydrogen."}, "notes": ["The crystal is taken as perfectly ordered, and any mixing of its elements on one kind of site, as in a solid solution, would usually lower the conductivity, and greatly if their masses differ widely.", "The conductivity is a mean over directions, for the perfect lattice as it is at 0 K, whether or not that survives to this temperature.", "The force constants were fitted to the forces in 76 randomly displaced supercells, with Born charges found by perturbation theory with PBEsol+U, on the crystal as relaxed in that.", "The strongest bonds set the cubic forces' share, which says little of a loosely held atom.", "The carriers' medians are weighted by the heat that each mode carries, and that of the free path needn't be the product of the other two. These medians follow whichever modes still carry the heat, so more scattering can raise them.", "Branches are counted from the lowest at each wavevector.", "The phonons' mesh has 1,950 wavevectors, and a listed mode's share of the heat is that of all its equivalent wavevectors together. The modes nearest Γ also stand for the longer waves that the mesh misses, so their shares, and those of the lowest frequencies, depend on the mesh.", "Tunnelling between branches is in the conductivity, and is left out of the shares of the heat and of the medians. Tunnelling isn't calculated again for any figure in grains, with one isotope or without four-phonon scattering.", "The grains' walls are taken to scatter every phonon.", "The heat capacity and the diffusivity too are the vibrations' alone.", "Wavevectors q are in the reciprocal axes of the conventional cell.", "The remaining notes are on the crystal's structure and ground state.", "r²SCAN can choose the wrong magnetic order, or give one to a crystal that really has none."], "caution": "The crystal's structure or ground state is in some doubt; see the notes after the results.", "values": {"conductivity_W_per_m_K": 5.6, "conductivity_by_axis_W_per_m_K": {"a": 5.3, "b": 6.0, "c": 5.4}, "isotopically_pure_conductivity_W_per_m_K": 5.6, "conductivity_in_100_nm_grains_W_per_m_K": 3.7, "lattice_thermal_diffusivity_mm2_per_s": 2.6, "isochoric_heat_capacity_MJ_per_m3_K": 2.16, "heat_carriers": {"median_free_path_nm": 28, "median_speed_km_per_s": 2.5, "median_lifetime_ps": 10, "percent_of_heat_capacity_that_carries_half_the_heat": 1.2}, "frequency_below_which_heat_is_carried_cm-1": {"50%": 57, "90%": 189}, "percent_of_heat_by_frequency_cm-1": {"0 to 50": 44, "50 to 100": 33, "100 to 150": 9, "150 to 200": 4, "200 to 250": 2, "250 to 300": 2, "over 300": 4}, "percent_of_heat_by_branch": {"1": 22, "2": 28, "3": 22, "4": 6, "5": 6, "6": 2, "7 to 18": 14}, "modes_that_carry_the_most_heat": [{"branch": 2, "at": "q = (0, 0, 1/5)", "equivalent_wavevectors": 2, "frequency_cm-1": 14, "speed_km_per_s": 2.7, "lifetime_ps": 500, "percent_of_heat": 4.4}, {"branch": 2, "at": "q = (0, 1/13, 0)", "equivalent_wavevectors": 2, "frequency_cm-1": 18, "speed_km_per_s": 2.9, "lifetime_ps": 260, "percent_of_heat": 3.5}, {"branch": 3, "at": "q = (0, 0, 1/5)", "equivalent_wavevectors": 2, "frequency_cm-1": 26, "speed_km_per_s": 5.0, "lifetime_ps": 71, "percent_of_heat": 2.2}, {"branch": 3, "at": "q = (1/15, 0, 1/5)", "equivalent_wavevectors": 4, "frequency_cm-1": 35, "speed_km_per_s": 4.5, "lifetime_ps": 41, "percent_of_heat": 2.0}, {"branch": 3, "at": "q = (1/15, 0, 0)", "equivalent_wavevectors": 2, "frequency_cm-1": 27, "speed_km_per_s": 4.5, "lifetime_ps": 64, "percent_of_heat": 2.0}, {"branch": 1, "at": "q = (1/15, 1/13, 0)", "equivalent_wavevectors": 4, "frequency_cm-1": 21, "speed_km_per_s": 2.6, "lifetime_ps": 100, "percent_of_heat": 1.9}, {"branch": 3, "at": "q = (0, 1/13, 1/5)", "equivalent_wavevectors": 4, "frequency_cm-1": 40, "speed_km_per_s": 4.8, "lifetime_ps": 28, "percent_of_heat": 1.6}, {"branch": 3, "at": "q = (1/15, 1/13, 1/5)", "equivalent_wavevectors": 8, "frequency_cm-1": 47, "speed_km_per_s": 4.5, "lifetime_ps": 17, "percent_of_heat": 1.6}], "heat_capacity_weighted_anharmonic_linewidth_percent_of_frequency": 3.1, "cubic_forces_at_classical_thermal_displacements_percent_of_harmonic": 19, "four_phonon_percent_of_heat_carrying_phonons_scattering": 5, "tunnelling_percent_of_conductivity": 3}, "structure": {"cell": {"a": 3.802, "b": 4.105, "c": 13.09}, "sites": [["Ba", "4i", 0, 0, 0.3544], ["Cu", "2a", 0, 0, 0], ["O", "2d", 0.5, 0, 0.5], ["O", "4i", 0, 0, 0.1469]], "relaxed_in": "r²SCAN", "starting_structure": "a calculated one from the Materials Project"}, "ground_state": {"method": "r²SCAN", "program": "dft", "energy_above_hull_meV_per_atom": 0, "magnetic_order": "antiferromagnetic"}, "notes_on_the_results": {"notes": ["The forces are those of its antiferromagnetic order at 0 K. Its spins then have less symmetry than the crystal, so the fit averages the force constants over their domains, and misses the harmonic forces by 2.1%. Heat that the spins carry is left out, and so is their scattering of phonons. In our test at 300 K, MnF₂, MnO and MnTe, and NiO and Fe₂O₃ with a U, came out at 0.7 to 1.4 times their measured conductivities, but Cr₂O₃ at 3.4 times.", "The conductivity would be 6% higher without four-phonon scattering, and 1% lower in the relaxation-time approximation.", "Our own correction for the longest sound waves, which phono3py's mesh samples poorly, gives 11% of the conductivity.", "A separate calculation of its harmonic spectrum, by frozen waves, found no imaginary mode at its own wavevectors.", "The remaining notes are on the crystal's structure and ground state.", "Without a U, the gap in r²SCAN of a compound with moments on an open d shell can be several times too narrow."]}, "run_times": {"this_property": ["Drawing of randomly displaced supercells: 1 s on 4 vCPUs (Intel Xeon).", "r²SCAN single point, 80 runs (spin-polarised): from 22 s (36 atoms, 2×2×2 k-mesh) to 6.0 min (60 atoms, 16 k-points) on 16 vCPUs, summing to 2.2 h.", "PBEsol+U single point, 5 runs (12 atoms, spin-polarised): from 13 s (48 k-points) to 33 s (200 k-points) on 4 vCPUs, summing to 2.0 min.", "PBEsol+U search for the lowest filling of the orbitals, 2 runs (12 atoms, 20 k-points, spin-polarised, light settings): 3 to 4 s each on 4 vCPUs (AMD EPYC).", "PBEsol+U relaxation (12 atoms, 48 k-points, spin-polarised, 7 steps): 57 s on 16 vCPUs (AMD EPYC).", "PBEsol+U single point with band energies, 2 runs (12 atoms, 200 k-points, spin-polarised): 34 s (bands at 20 k-points) and 44 s (bands at 96 k-points) on 16 vCPUs (Intel Xeon).", "PBEsol+U DFPT permittivity and Born charges with their ground state (12 atoms, 120 k-points, 480-point k-mesh for the field's response in a reduced basis, spin-polarised): 4.9 min on 16 vCPUs (AMD EPYC).", "phono3py and FourPhonon, phonon Boltzmann transport with three-phonon scattering and randomly sampled four-phonon processes, after a fit of force constants to given forces (6 atoms, 1,950 three-phonon q-points): 3.3 min on 16 vCPUs (Intel Xeon).", "Together these used 38 vCPU-hours."]}}